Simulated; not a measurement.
{"formula": "CaNi", "space_group": "Pnma", "property": "orbital make-up of the electronic states", "method": {"name": "r²SCAN, with Löwdin's projections of the states", "program": "our DFT code", "known_error": "In our tests on 61 crystals, our DFT code and VASP agreed within 0.05 eV on a centre and 1 point on a share nine times in ten, but another choice of orbitals often changes a share by 10 to 60% of itself, and typically moves a centre by 0.1 eV, or by 0.3 for an early metal's d and 0.7 for a metal's p."}, "notes": ["Our DFT code projects the states on free atoms' orbitals, made orthogonal by Löwdin's method, and our own script averages over energy, so counts and shares are approximate.", "A shell's centre is the mean energy of the middle 80% of its filled states, over all its element's atoms, and its marks are the means around their 10% and 90% points. Its count includes its share of the bonds, so a formally empty shell has one too.", "Energies are from the Fermi level, and states are counted down to −12 eV. A shell may have gaps between its marks, so its centre is a mean and needn't be a level. Weight in a distant band can pull a mark far out, and the centre too.", "Densities of states are of both spins, and are converged to about 5%, except beside narrow peaks and in dips. Those at the Fermi level are averaged over about 0.1 eV, so beside a steep edge they take in its tail.", "The rest of the states lies in shells that aren't named, such as most elements' outer s, or in no orbital, as between the atoms. Most metals' empty p shells aren't projected on, so their neighbours' counts and shares take in part of that weight.", "The empty d shell of Ca is projected on for the shares, and not for the counts.", "The d shell of Ca is wide enough to take in part of the neighbours' states, so its weight at the Fermi level can be too high."], "structure": {"cell": {"a": 7.799, "b": 4.061, "c": 5.522}, "sites": [["Ca", "4c", 0.1789, 0.25, 0.1078], ["Ni", "4c", 0.0214, 0.25, 0.5776]], "relaxed_in": "r²SCAN", "starting_structure": "a calculated one from the Alexandria database"}, "values": {"filled_shells": {"Ni 3d": {"electrons_per_atom": 9.1, "centre_eV": -1.62, "lower_mark_eV": -2.6, "upper_mark_eV": -0.6}}, "states_at_the_fermi_level_per_eV_per_atom": 0.38, "mean_states_per_eV_per_atom_in_ranges_from_the_fermi_level": {"−1.5 to 0 eV": 1.69, "−0.3 to 0 eV": 0.59, "0 to 0.3 eV": 0.36, "0 to 1.5 eV": 0.61}, "shares_at_the_fermi_level_percent": {"Ni 3d": 47, "Ca 3d": 24, "the rest": 29}, "states_at_the_fermi_level_per_eV_per_atom_of_its_element": {"Ca 3d": 0.18, "Ni 3d": 0.35}}, "ground_state": {"method": "r²SCAN", "program": "our DFT code", "energy_above_hull_meV_per_atom": 44, "magnetic_order": "none"}, "notes_on_the_results": {"notes": ["Within 1.5 eV of the Fermi level the density of states, per eV and atom and averaged over about 0.1 eV, is highest (2.73) at the lower end of that range. Within 1.5 eV of the Fermi level it is lowest (0.34) at +0.15 eV.", "The remaining notes are on the crystal's structure and ground state.", "The crystal lies 44 meV per atom above another structure of this formula, one from Alexandria in space group R-3m."]}, "run_times": {"this_property": ["Our DFT code, r²SCAN single point with density of states, 2 runs (8 atoms, 315 k-points, 1,728-point k-mesh for the density of states): 43 to 44 s each on 16 vCPUs (Intel Xeon).", "Of these, the runs added for the analysis of the shells (methods run: r²SCAN) used 11 vCPU-minutes.", "Of these, the runs added for the analysis of the Fermi level (methods run: r²SCAN) used 12 vCPU-minutes.", "A calculation may also rest on runs that weren't added for it."]}}